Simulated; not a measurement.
{"formula": "Mg2Ga2SeS4", "space_group": "P-3m1", "property": "self-trapping of a carrier as a small polaron", "of": {"carrier": "electron"}, "method": {"name": "r²SCAN+rVV10 supercell at one k-point, searched from several distortions in PBEsol, with the carrier's self-interaction avoided by taking its energy from an orbital of the distorted, neutral cell and its forces from a run with a twentieth of it, and corrected for the cell's size", "program": "VASP 6.6.1, with our DFT code for the permittivities, and pydefect 0.10.1 for the correction", "known_error": "In 34 cases in oxides and halides, of which only three were free holes, it agreed with measurement on whether a carrier traps itself."}, "notes": ["A starting distortion around a single atom was calculated for Ga, and for no other element."], "caution": "The crystal's structure or ground state is in some doubt; see the notes after the results.", "structure": {"cell": {"a": 3.734, "c": 15.343}, "sites": [["Mg", "2d", "1/3", "2/3", 0.1056], ["Ga", "2d", "1/3", "2/3", 0.6661], ["Se", "1a", 0, 0, 0], ["S", "2d", "1/3", "2/3", 0.3971], ["S", "2d", "1/3", "2/3", 0.8084]], "relaxed_in": "r²SCAN+rVV10", "starting_structure": "a calculated one, made by putting other elements into a structure from the Materials Project or the Crystallography Open Database and relaxing it with the learned potential PET-OMat"}, "values": {"trapping_energy_eV": 0.0}, "ground_state": {"method": "r²SCAN+rVV10", "program": "our DFT code", "energy_above_hull_meV_per_atom": 42, "magnetic_order": "none"}, "notes_on_the_results": {"notes": ["The supercell has 63 atoms, and its images lie 9.9 Å apart. In that cell, at one mean-value k-point, away from Γ, VASP relaxed two starting distortions with PBEsol, and then with r²SCAN+rVV10 the lowest that stayed localised. In r²SCAN+rVV10, at that k-point, the undistorted cell's lowest empty orbital is 67% on Ga and 32% on S, counting only what lies within spheres about the atoms, which would miss much of it if it is s-like. The electron's level is the energy of the lowest empty orbital of the distorted, neutral cell.", "A localised electron is only metastable, and costs 0.39 eV more than a free one at the conduction-band bottom. So the trapping energy is given as 0. Its level lies 0.36 eV below that edge, and the distortion costs 0.75 eV.", "40% of its orbital is on one Ga, with 40% in all on four S nearby. The Ga's 4 bonds to S, of 2.19 to 2.37 Å, lengthen by between 0.10 and 0.16 Å.", "These energies already include pydefect's correction for the cell's small size, mostly for the ions' polarisation beyond it. It lowers the electron's energy by 0.16 eV and deepens its level by 0.32 eV, but those parts depend on the supercell, and only the totals belong to the crystal. The correction uses a high-frequency permittivity of 5.3 to 5.5 by axis, and a static permittivity of 7.3 to 10.8 by axis.", "The remaining notes are on the crystal's structure and ground state.", "At its size, the gap in r²SCAN+rVV10 is typically 20 to 40% too narrow, by our tests, and can be under half the real one."]}, "run_times": {"this_property": ["Our DFT code, r²SCAN single point (9 atoms, 72 k-points): 4 s on 4 vCPUs (Intel Xeon 6975P-C).", "Our DFT code, r²SCAN single point (9 atoms, 300 k-points): 3 s on 16 vCPUs (AMD EPYC).", "Our DFT code, r²SCAN single point with band energies, 2 runs (9 atoms, 144 k-points): 10 s (bands at 4 k-points) and 38 s (bands at 95 k-points) on 4 vCPUs.", "Our DFT code, r²SCAN DFPT Γ-point phonons, permittivity and Born charges with their ground state (9 atoms, 144 k-points, 432-point k-mesh for the density and further k-points of its own for the field's response): 3.1 min on 4 vCPUs (Intel Xeon 6975P-C).", "pydefect, finite-size charge corrections, 3 runs: 2 to 5 s each on 4 vCPUs (AMD EPYC), summing to 11 s."]}}